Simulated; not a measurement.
{"formula": "TiV2O4", "space_group": "Fd-3m", "property": "surface energy and band edges", "of": {"face": "(3 1 1)", "terminations": ["4 O, with Ti at 0.32 Å, 3 V at 0.65 Å, Ti at 0.96 Å, 4 O at 1.28 Å and V at 1.90 Å beneath it as cut", "V, with 4 O at 0.62 Å beneath it as cut"]}, "method": {"name": "r²SCAN+U (U = 1.4 eV on Ti and 1 eV on V) on a slab, with HSE06 for the band edges that are marked so", "program": "dft", "known_error": "Magnets with a gap are untested, and on ten faces of other crystals ionisation energies were on average 0.8 eV too low in r²SCAN and 0.4 eV off in HSE06, and up to 1.7 and 1.1 too low. No slab in those tests had a U."}, "notes": ["The slab was started in the crystal's magnetic order, and no other was tried at the face.", "The band edges are the crystal's own, and leave out the face's states in the gap, which either side may hold.", "The moments are sizes, for each element's outermost atoms, however deep those lie. Each is within a sphere whose radius is about 0.4 of its atom's shortest bond, so a change in that bond at the face changes the value by that alone.", "The cut breaks 14.9 V–O (2.12 to 2.14 Å) and 3.3 Ti–O (1.85 Å) bonds per nm², for the two new faces together.", "The slab's two sides differ, so its energy and stress are their means, and any pair of numbers is in the order of the terminations.", "With a U, the d or f electrons at a face may have several states, and no other was sought.", "The slab is bare and stoichiometric. A learned potential (PET-OMat) chose its cut and starting positions, from which r²SCAN+U relaxed it, with its middle held. A reconstruction may have been missed.", "The remaining notes are on the crystal's structure and ground state.", "In our tests on oxides, the gap in r²SCAN with a U missed measured ones by 0.5 eV on average, and was about as often too wide as too narrow.", "r²SCAN+U can choose the wrong magnetic order, or give one to a crystal that really has none."], "caution": "The crystal's structure or ground state is in some doubt; see the notes after the results.", "values": {"mean_surface_energy_J_per_m2": 1.61, "ionisation_energy_eV": [3.91, 3.61], "electron_affinity_eV": [2.59, 2.29], "ionisation_energy_hse06_eV": [4.32, 3.96], "electron_affinity_hse06_eV": [2.25, 1.89], "filled_surface_states_above_valence_top_eV": 0.13, "empty_surface_states_below_conduction_bottom_eV": 0.59, "mean_tensile_surface_stress_averaged_over_directions_N_per_m": 0.2, "outer_atoms_move_out_from_slab_middle_A": [{"O": {"least": -0.3, "greatest": -0.06}}, {"V": -0.28}], "moment_within_spheres_of_topmost_atoms_μB": [{"V": {"least": 1.45, "greatest": 2.07}}, {"V": 1.87}], "their_moment_within_spheres_in_the_crystal_μB": [{"V": 2.13}, {"V": 2.13}]}, "structure": {"origin_choice": 2, "cell": {"a": 8.521}, "sites": [["Ti", "8a", 0.125, 0.125, 0.125], ["V", "16d", 0.5, 0.5, 0.5], ["O", "32e", 0.2502, 0.2502, 0.2502]], "relaxed_in": "r²SCAN+U (U = 1.4 eV on Ti and 1 eV on V)", "starting_structure": "a calculated one from the Open Quantum Materials Database", "slab": {"atoms": 168, "thickness_A": 15.4, "surface_cell": {"a": 10.46, "b": 12.06, "gamma": 107.1}}}, "ground_state": {"method": "r²SCAN+U", "program": "dft", "energy_above_hull_meV_per_atom": 0, "magnetic_order": "antiferromagnetic"}, "notes_on_the_results": {"notes": ["Another cut of this face gives 1.61 J/m², as the mean of its two sides.", "The remaining notes are on the crystal's structure and ground state.", "In its magnetic order, a distortion strains the crystal by up to 0.4% and shifts atoms by up to 0.03 Å, which is averaged out in the structure that is given."]}, "run_times": {"this_property": ["The learned potential PET-OMat, first guess at the structure, which DFT may not use (28 atoms): 9 s on 4 vCPUs (AMD EPYC).", "The learned potential PET-OMat, screening and relaxations of candidate slabs, 4 runs: from 3.0 min (at most 96 atoms, 1 face) to 9.2 min (at most 200 atoms, 3 faces) on 16 vCPUs (AMD EPYC), summing to 21 min.", "r²SCAN+U single point, 29 runs (spin-polarised): from 19 s (28 atoms, 100 k-points) to 14 min (140 atoms, 15 k-points, cell with vacuum) on 16 vCPUs (AMD EPYC), summing to 2.3 h.", "r²SCAN+U single point, 3 runs (28 atoms, spin-polarised): from 36 s (48 k-points) to 64 s (40 k-points) on 4 vCPUs (AMD EPYC), summing to 2.4 min.", "r²SCAN+U single point, 4 runs (spin-polarised, cell with vacuum): from 7.3 min (168 atoms, 9 k-points) to 2.2 h (140 atoms, 54 k-points) on 32 vCPUs, summing to 3.2 h.", "r²SCAN+U relaxation in a fixed cell, 9 runs (spin-polarised, cell with vacuum): from 1.7 min (56 atoms, 9 k-points, 6 steps) to 8.2 min (84 atoms, 16 k-points, 7 steps) on 16 vCPUs (AMD EPYC), summing to 40 min.", "r²SCAN+U relaxation in a fixed cell, 5 runs (spin-polarised, cell with vacuum): from 6.5 min (140 atoms, 12 k-points, 3 steps) to 10 min (168 atoms, 6 k-points, 7 steps) on 32 vCPUs (AMD EPYC), summing to 42 min.", "r²SCAN+U single point with band energies (168 atoms, 9 k-points, bands at 14 k-points, spin-polarised, cell with vacuum): 12 min on 32 vCPUs (AMD EPYC).", "r²SCAN+U single point with band energies (28 atoms, 32 k-points, bands at 1 k-point, spin-polarised): 29 s on 4 vCPUs (AMD EPYC).", "r²SCAN+U single point with band energies, 6 runs (spin-polarised, cell with vacuum): from 5.0 min (84 atoms, 16 k-points, bands at 20 k-points) to 21 min (168 atoms, 9 k-points, bands at 14 k-points) on 16 vCPUs (AMD EPYC), summing to 85 min.", "HSE06 single point (28 atoms, 32 k-points, spin-polarised): 75 s on 16 vCPUs (AMD EPYC).", "HSE06 single point, with its SCF unconverged (112 atoms, 4 k-points, spin-polarised, cell with vacuum): 45 min on 32 vCPUs (Intel Xeon).", "HSE06 single point, 5 runs (spin-polarised, cell with vacuum): from 1.8 h (84 atoms, 6 k-points) to 5.8 h (112 atoms, 4 k-points) on 32 vCPUs, summing to 16 h.", "HSE06 single point, 2 runs (56 atoms, spin-polarised, cell with vacuum): 38 min (4 k-points) and 94 min (9 k-points) on 16 vCPUs (AMD EPYC).", "Together these used 770 vCPU-hours.", "These runs were for 7 cuts of its faces together."]}}